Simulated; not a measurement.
{"formula": "LaSbS2Br2", "space_group": "P2_1/c", "property": "point defect", "of": {"defect": "Zr on La's site", "site": ["La", "4e", 0.3775, 0.6239, 0.256]}, "method": {"name": "r²SCAN+rVV10 supercell at one k-point, searched from several starting structures in PBEsol, corrected for its size, and set against HSE06's band edges", "program": "VASP 6.6.1, with our DFT code for the band edges and the permittivity, and pydefect 0.10.1 for the correction"}, "notes": ["Charges from +1 to −1 were calculated, in a supercell of 96 atoms whose images lie 12.7 Å apart. There, at one mean-value k-point, away from Γ, VASP relaxed twelve defect structures with PBEsol, and then, with r²SCAN+rVV10, the best at each charge that the defect held. A relaxation stops, often at its first step in the second functional, once it is predicted to gain under 4 meV more in the first or 8 meV in the second, and that gain is counted. One that runs out of steps may have up to 50 meV left. The size correction (after Kumagai and Oba) uses a static permittivity of 9.7 to 13.4 by axis. Of two sites it is on the one that is lowest at a charge of +1, by 0.03 eV in PBEsol. Its other charges were started only there, and on another site its levels may differ.", "Where Zr has a partly filled d or f shell, its levels are less sure, since r²SCAN misplaces such a shell.", "Br₂ is taken as no richer than at 1000 K and 1 bar, and all else is at 0 K.", "The remaining notes are on the crystal's structure and ground state.", "The gap in r²SCAN+rVV10 is typically 20 to 30% too narrow, by our tests."], "caution": "Some of these results are doubtful; see the notes after them.", "structure": {"cell": {"a": 8.796, "b": 9.226, "c": 17.235, "beta": 104.43}, "sites": [["La", "4e", 0.1125, 0.1307, 0.2354], ["La", "4e", 0.3775, 0.6239, 0.256], ["Sb", "4e", 0.2277, 0.6584, 0.9462], ["Sb", "4e", 0.2328, 0.0464, 0.9569], ["S", "4e", 0.0287, 0.6498, 0.4492], ["S", "4e", 0.1613, 0.6699, 0.8017], ["S", "4e", 0.1644, 0.0703, 0.8121], ["S", "4e", 0.4262, 0.6481, 0.4483], ["Br", "4e", 0.0532, 0.617, 0.1261], ["Br", "4e", 0.3375, 0.5668, 0.6573], ["Br", "4e", 0.3419, 0.1801, 0.6647], ["Br", "4e", 0.4223, 0.1208, 0.3685]], "relaxed_in": "r²SCAN+rVV10", "starting_structure": "a measured one from the Crystallography Open Database"}, "values": {"host_band_gap_eV": 2.99, "stable_charges": [1, 0, -1], "transition_levels": [{"charges": "+1/0", "above_valence_band_eV": 2.13, "below_conduction_band_eV": 0.86}, {"charges": "0/-1", "above_valence_band_eV": 2.53, "below_conduction_band_eV": 0.46}], "formation_energy_with_fermi_level_at_valence_band_top_eV": {"+1": 0.01, "0": 2.14, "-1": 4.67}, "formation_energy_with_fermi_level_in_mid_gap_eV": 1.5, "growth_for_these_energies": {"favours_the_defect": "most", "chemical_potentials_from_elements_at_0_K_eV": {"Zr": -4.32, "La": -5.89}, "in_equilibrium_with": ["elemental Sb", "solid LaBr₃ from the Materials Project", "solid Sb₂S₃ from the Materials Project", "solid ZrS₂ from the Materials Project"]}, "unpaired_electrons": {"+1": 0, "0": 1, "-1": 0}, "capture_of_a_carrier": {"charge_before": 0, "captures": "hole", "zero_phonon_line_eV": 2.13, "relaxation_energy_eV": 0.4, "mean_phonon_energy_meV": 25, "huang_rhys_factor": 15.8, "classical_barrier_to_nonradiative_capture_eV": 1.89, "emission_peak_if_radiative_eV": 1.73, "emission_width_at_300_K_eV": 0.35}}, "ground_state": {"method": "r²SCAN+rVV10", "program": "our DFT code", "energy_above_hull_meV_per_atom": 0, "magnetic_order": "none"}, "notes_on_the_results": {"notes": ["Aligned by the mean electrostatic potential, HSE06's valence-band top lies 0.31 eV below r²SCAN+rVV10's, and its conduction-band bottom 0.23 eV above r²SCAN+rVV10's, whose gap is 2.46 eV with the supercell's settings. These values leave out spin–orbit coupling, which narrows the ground state's gap by 0.07 eV. Unless it is said below, a deep level stays put while those edges move, so its depth changes by that edge's shift.", "At a charge of +1, it has 3 S at 2.56 to 2.80 Å and 5 Br at 2.77 to 3.21 Å, where La had 3 S at 2.93 to 3.24 Å and 6 Br at 3.09 to 3.30 Å (of which 1 Br is now 3.98 Å away), and lies 0.4 Å off the site. At a charge of 0, with one unpaired electron and 87% of the atoms' spin on one Zr, it has 3 S at 2.66 to 2.84 Å and 5 Br at 2.88 to 3.13 Å, where La had 3 S at 2.93 to 3.24 Å and 6 Br at 3.09 to 3.30 Å (of which 1 Br is now 4.00 Å away), and lies 0.4 Å off the site. At a charge of −1, it has 3 S at 2.52 to 2.65 Å and 4 Br at 2.81 to 3.09 Å, where La had 3 S at 2.93 to 3.24 Å and 6 Br at 3.09 to 3.30 Å (of which 2 Br are now 3.86 to 3.96 Å away), and lies 0.7 Å off the site, and one Br atom has moved 0.9 Å towards the defect's site.", "At a charge of 0 the defect can capture a hole from the valence-band top, which frees 2.13 eV. The atoms then move, by 3.3 amu^½ Å in mass-weighted distance, and give 0.40 eV to phonons, so the emission peaks at 1.73 eV. Of that relaxation, 0.14 eV is the correction for the cell's size, mostly for the ions' polarisation beyond it. The motion and its forces are only those within the cell. By the forces that set off that motion, the phonons' mean energy is 25 meV, and so the Huang–Rhys factor is 16. That makes the band 0.23 eV wide at half its height in the cold, and 0.35 eV at 300 K. The two states' parabolas cross 1.9 eV up, which is the classical barrier to capture without light. Any error in HSE06's gap passes into these energies. Stiff modes rule the phonons' mean energy, so the Huang–Rhys factor is a lower bound. The hole is taken from its band's edge, though by this method it first traps itself in this crystal, by perhaps 0.19 eV, which would lower the zero-phonon line by as much. In our tests in GaN, this method's emission peaks were 0.15 to 0.9 eV too low.", "By this method, the last electron at a charge of −1 is bound hardly more deeply, if at all, than one that traps itself in the perfect crystal, which gains 0.49 eV with its self-interaction avoided. So it may belong or pass to the host, and that charge may not be stable. Only the nearest neighbours are listed, so longer bonds may be left out. HSE06 often makes so wide a gap too narrow, by a few tenths of an eV or, in the widest, by over 2 eV, so levels may lie further from one edge or both than is given, and one just inside the true gap may be missed. The edges' error also passes into the formation energies of charged states, and of those with a shallow or localised carrier."], "on_the_method": {"known_error": "Twenty donors' levels were 0.15 eV from measured ones on average, but the seven deeper than 0.1 eV were 0.4 off and the worst 1.4; formation energies were 0.5 eV off for Schottky and Frenkel pairs, nearly all in halides, and a like calculation of neutral oxygen vacancies was 0.8 eV off."}}, "run_times": {"this_property": ["Our DFT code, r²SCAN single point, 2 runs (48 atoms): 24 s (36 k-points) and 37 s (12 k-points) on 16 vCPUs.", "Our DFT code, r²SCAN single point with band energies, 2 runs (48 atoms, 12 k-points): 36 s (bands at 38 k-points) and 37 s (bands at 37 k-points) on 16 vCPUs (AMD EPYC).", "Our DFT code, HSE06 single point with band energies (48 atoms, 4 k-points, bands at 3 k-points): 15 min on 32 vCPUs (Intel Xeon).", "Our DFT code, r²SCAN single point with band energies (48 atoms, 16 k-points, bands at 4 k-points): 39 s on 16 vCPUs (Intel Xeon).", "Our DFT code, r²SCAN DFPT Γ-point phonons, permittivity and Born charges with their ground state (48 atoms, 12 k-points, further k-points of its own for the field's response): 15 min on 16 vCPUs (Intel Xeon).", "pydefect, finite-size charge corrections, 13 runs: 2 to 3 s each on 4 vCPUs (AMD EPYC), summing to 33 s.", "Its runs, timed or not, include those on the perfect crystal, and any on an element, but not those behind its hull of competing phases."]}}